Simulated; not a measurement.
{"formula": "Sr8Au2Sn", "space_group": "C2/m", "property": "Mössbauer parameters", "of": {"nucleus": "197Au"}, "method": {"name": "r²SCAN", "program": "dft", "known_error": "Those of linear gold(I) were 11 to 38% too small, and those of square-planar gold(III) up to 1.9 mm/s off, most of all where the measured one is near zero."}, "notes": ["Spin–orbit coupling is left out, which can move the gradients at and beside Au and Sn. In our tests it moved some heavy elements' by next to nothing, and Bi's in Bi₂Se₃ by over half.", "The line was fitted to shifts from −1.47 to +2.45 mm/s, so one outside that range may be further off."], "values": {"sites": {"Au": {"isomer_shift_mm_per_s": null, "quadrupole_splitting_mm_per_s": -1.12, "Vzz_1e21_V_per_m2": -10.3, "asymmetry": 0.44, "Vzz_axis": "at 86° to its shortest bond (to Sr)"}}}, "structure": {"cell": {"a": 10.037, "b": 14.649, "c": 6.01, "beta": 103.81}, "sites": [["Sr", "4g", 0, 0.241, 0], ["Sr", "4i", 0.3727, 0, 0.1964], ["Sr", "8j", 0.1935, 0.132, 0.586], ["Au", "4h", 0, 0.3156, 0.5], ["Sn", "2a", 0, 0, 0]], "relaxed_in": "r²SCAN", "starting_structure": "a calculated one from the Alexandria database"}, "ground_state": {"method": "r²SCAN", "program": "dft", "energy_above_hull_meV_per_atom": 102, "magnetic_order": "none", "kind_of_order_is_decided_in_this_method": false}, "notes_on_the_results": {"notes": ["The parameters are for atoms at rest. Velocities are for the γ ray of 77.3 keV. The splitting has the sign of eQVzz, for the ground level's tabulated quadrupole moment Q of +547 mb (Stone, IAEA, INDC(NDS)-0833, 2021).", "At Au the isomer shift comes out as +6.70 mm/s.", "By Löwdin's projections in the DFT code, Au's d orbitals hold 9.65 electrons, and dxy + dx²−y² − (dxz + dyz)/2 − dz² is 0.00, with z along the axis of Vzz. These counts move charge from anions to cations, so they compare only between sites with like neighbours, and to about 0.03 electron. A positive imbalance makes Vzz more positive, but uneven p orbitals, which aren't counted, often outweigh it.", "The isomer shift is against a source in Pt, from the density at the nucleus by a straight line that is fitted to the measured shifts of 12 sites. It misses those by nearly a fifth of their range, so the shift isn't given as a value."]}, "run_times": {"this_property": ["r²SCAN single point with electric field gradients (11 atoms, 441 k-points): 4.8 min on 4 vCPUs (Intel Xeon).", "r²SCAN single point with electric field gradients on a coarser k-mesh as a check (11 atoms, 216 k-points): 93 s on 4 vCPUs (Intel Xeon).", "r²SCAN single point (11 atoms, 216 k-points): 14 s on 16 vCPUs (AMD EPYC).", "Together these used 29 vCPU-minutes."]}}